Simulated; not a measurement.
{"formula": "InS", "space_group": "I4/mmm", "property": "dielectric response", "method": {"name": "r²SCAN perturbation theory, at 0 K", "program": "dft", "known_error": "In our tests against measurements, in r²SCAN, electronic permittivities of main-group and closed-shell compounds were typically 4% too high (65 crystals)."}, "notes": ["The indices and the reflectance, at normal incidence, hold well below the gap and above the vibrations, and the polarisability is by Clausius and Mossotti's relation. A single permittivity is a mean over directions, and the single index and the reflectance follow from the mean electronic permittivity. The principal indices are listed lowest first, and the birefringence is their spread.", "Tensors have x along a and y in the plane of a and b, and a Born tensor is that of the atom at its site's listed position, with a row for each direction of the field.", "The listed frequencies are harmonic, at Γ and transverse, with each degenerate set given once, and a negative one is imaginary. Stability away from Γ wasn't calculated."], "caution": "Some of these results are doubtful; see the notes after them.", "structure": {"cell": {"a": 3.98, "c": 11.274}, "sites": [["In", "4e", 0, 0, 0.1239], ["S", "4e", 0, 0, 0.3481]], "relaxed_in": "r²SCAN", "starting_structure": "a calculated one from the Materials Cloud three-dimensional crystals database, as copied in the data set Massive Atomic Diversity"}, "values": {"static_permittivity": null, "electronic_permittivity": 11.3, "ionic_permittivity": null, "refractive_index": 3.36, "principal_refractive_indices": [3.267, 3.267, 3.547], "birefringence": 0.28, "reflectance_below_the_gap": 0.293, "electronic_polarisability_Å3_per_formula_unit": 8.26, "static_permittivity_tensor": null, "electronic_permittivity_tensor": [[10.7, 0, 0], [0, 10.7, 0], [0, 0, 12.6]], "born_charges_e": [{"site": "In", "mean": 3.52, "tensor": [[3.87, 0, 0], [0, 3.87, 0], [0, 0, 2.84]]}, {"site": "S", "mean": -3.52, "tensor": [[-3.87, 0, 0], [0, -3.87, 0], [0, 0, -2.84]]}], "infrared_active_frequencies_cm-1": [32, 247], "permittivity_that_each_adds": null, "other_optical_frequencies_cm-1": [-32, 185, 217, 300], "highest_polar_longitudinal_frequency_cm-1": 299}, "measured": ["Measured on InS (Pnnm): highest zone-centre phonon 317.6 cm⁻¹ (single crystal, 300 K, Raman scattering)."], "ground_state": {"method": "r²SCAN", "program": "dft", "energy_above_hull_meV_per_atom": 44, "magnetic_order": "none"}, "notes_on_the_results": {"notes": ["The static permittivity is too unsure to count as a result. A vibration at Γ is imaginary, at 32i cm⁻¹, so in r²SCAN the crystal would distort, unless zero-point motion or heat holds it. The ions' response holds only at a minimum. Moving the atoms along the vibration at 32i cm⁻¹ would lower the space group to C2/m, or further, depending on how its components are combined. As calculated, the static permittivity would be 665 in the plane of a and b and 18.4 along c, with a mean of 450.", "The lowest optical vibration's kinetic energy is 100% In, and the highest one's 85% S and 15% In.", "With so narrow a gap the electronic permittivity can be far off.", "The structure's symmetry forbids piezoelectricity.", "The remaining notes are on the crystal's structure and ground state.", "The crystal lies 44 meV per atom above another structure of this formula, one built by analogy with a form of InSe, in space group P6_3/mmc.", "Another structure of this formula, a measured one (COD 1540925) in space group Pnnm, lies 39 meV per atom below the crystal.", "In r²SCAN, a gap as narrow as this crystal's is often half the real one, or less."]}, "run_times": {"this_property": ["r²SCAN DFPT Γ-point phonons, permittivity and Born charges with their ground state (4 atoms, 243 k-points, 864-point k-mesh for the field's response in a reduced basis): 89 s on 4 vCPUs (AMD EPYC).", "r²SCAN DFPT Γ-point phonons with their ground state (4 atoms, 972 k-points): 26 s on 16 vCPUs (AMD EPYC).", "Together these used 13 vCPU-minutes."]}}